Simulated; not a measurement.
{"material": "amorphous SiO₂/largely crystalline HfO₂ with an oxide layer of 75% Gd and 25% Dy", "family": "dipole layers between amorphous silica and largely crystalline hafnia", "design": {"dopant": "Dy", "codopant": "Gd", "share": 75}, "added_cations_1e14_per_cm2": {"Dy": 1.81, "Gd": 5.44}, "method": "Learned potentials made this structure. NEP89 quenched the two films, and PET-MAD relaxed them, and then, with every mass set to 25 u, melted the middle of the stack at 5000 K, held it at 3200 K for 4.5 ps, cooled it to 1400 K in 9 ps and then to 100 K, and relaxed it. r²SCAN in VASP at 420 eV (PAW, Γ point, dipole correction) then relaxed it for up to 12 steps, towards 0.12 eV/Å. Atoms tagged 0 stayed where the potentials put them, and those tagged 2 moved as one body. A threshold shift is the vacuum step of a blank, which is the same stack with a layer of HfO₂, less this stack's. The learned potential is poor for open 4f shells, so it melted Y in place of Dy, and only the DFT relaxation tells the two apart. There Dy is trivalent, with its 4f electrons held in the core, so their levels are left out of the gap. The learned potential is poor for open 4f shells, so it melted Y in place of Gd, and only the DFT relaxation tells the two apart. There Gd is trivalent, with its 4f electrons held in the core, so their levels are left out of the gap. Our DFT code has no PAW file of Eu, Gd or Yb with 4f in the core, so VASP calculated these cells. The undoped ones are our DFT code's.", "check_against_measurements": "This method missed its check: for six elements, differences between mean shifts were 0.32 V off, where 0.25 was allowed and predicting no change gives 0.44. That supports a large change's direction, and not its size. The other quantities are unchecked. Measured with Dy alone, in other stacks: about −0.25 V from a 1 nm cap, of which an unknown share reached the interface (Van Elshocht et al., Journal of Vacuum Science and Technology B 27, 209, 2009). Measured with Gd alone, in other stacks: about −0.35 V from a cap of unknown dose, though +0.11 V without the gate's silicon overlayer (Caraveo-Frescas et al., Applied Physics Letters, 2012).", "limits": "There is no silicon channel, gate metal or fixed charge, and the layer was put at the interface by hand. The potentials have no explicit long-range electrostatics. PET-MAD's energies favour large dipoles more than r²SCAN's do, so it probably exaggerates differences between layers. The slab's free faces can set its gap. The melt's height is fixed by an assumed volume for each oxide, which the added thickness mostly repeats.", "note": "This is one small glass. Its step scatters from glass to glass by 0.6 to 1.2 V, depending on the layer, so only the mean of many is a prediction. A state's shares are of its weight inside VASP's PAW spheres, and another division would give other shares.", "caution": "Some of these results are doubtful; see the notes after them.", "zero_of_the_shifts": "The blank only adds HfO₂ to HfO₂, which should shift nothing, yet its vacuum step lies 0.26 ± 0.05 V from that of the stack with no layer, for an unknown cause. So the zero of these shifts is unsure by about that much, and those from the blank were mostly more negative than the measured ones.", "threshold_shift_of_all_cells_V": {"mean": -0.475, "standard_error": 0.069, "cells": 128, "mean_from_the_stack_with_no_layer": -0.21}, "r2SCAN": {"vacuum_step_hafnia_less_silica_eV": -0.638, "slab_gap_eV": 4.141, "highest_filled_state_shares": {"Si": 0.0, "O": 0.95, "Hf": 0.05, "Gd": 0.0, "Dy": 0.0}, "lowest_empty_state_shares": {"Si": 0.0, "O": 0.21, "Hf": 0.49, "Gd": 0.3, "Dy": 0.0}, "threshold_shift_V": -0.989, "largest_force_left_eV_per_angstrom": 0.087, "dopants": {"Dy": {"effective_coordination_number": 5.08, "oxygen_bond_angstrom": 2.235, "share_of_its_oxygens_on_Si": 0.09, "share_of_its_oxygens_on_Hf": 1.0}, "Gd": {"effective_coordination_number": 5.17, "oxygen_bond_angstrom": 2.285, "share_of_its_oxygens_on_Si": 0.27, "share_of_its_oxygens_on_Hf": 0.77}}, "Si_O_Si_bridges": 43, "oxygens_on_one_Si": 10, "O_O_bonds": 0}, "structure_from_the_learned_potentials": {"cell_angstrom": [10.5, 10.5, 29.0], "elements": "Si Si O O Si O O Si O Si Si Si O O O O Si Si O O O O Si O O O O O Si O Si O O O O O Si O Si O Si O O O O O O O O O Si O Si Si Si Si O Si O O O O O Si Si O O O O O O Si O O O O O O Hf O O O O O Hf O O Hf O Hf O O Hf O O O Hf Hf O Hf Hf O O Hf O O O O Hf Hf O Hf Hf Hf O O O O Hf O O O O O O O Hf O Hf Hf O O Hf O O O O Hf Hf Hf O Hf O O Gd O O O O O Dy O Gd O O Gd Gd O O Gd O Dy Gd O", "tags": "10011110111001011101001010100101101010011100011111101000111000010011101011221221211222222111112112122221121222212121111222111111212221212121112211111111111111111111", "positions_angstrom": [[3.18, 3.965, 16.13], [10.06, 7.42, 6.175], [2.42, 7.739, 7.314], [3.666, 8.118, 9.651], [0.572, 10.408, 13.751], [0.639, 3.489, 9.306], [6.118, 5.627, 10.021], [6.4, 3.985, 6.722], [5.575, 10.397, 10.492], [2.396, 1.566, 11.865], [8.222, 2.408, 11.371], [7.18, 6.887, 5.869], [9.618, 8.591, 7.227], [4.029, 1.391, 12.134], [2.889, 2.609, 8.238], [0.612, 9.434, 9.735], [0.54, 3.613, 10.915], [7.416, 4.756, 9.497], [6.654, 5.325, 5.779], [0.279, 5.133, 11.372], [2.307, 5.9, 5.518], [6.117, 7.909, 5.138], [4.869, 5.155, 10.955], [0.992, 3.598, 6.712], [4.003, 4.273, 9.919], [8.722, 7.001, 5.309], [9.801, 7.589, 11.056], [6.251, 1.048, 8.286], [8.091, 9.01, 7.592], [4.284, 4.882, 16.949], [3.432, 8.661, 8.164], [2.144, 0.776, 10.478], [1.709, 0.947, 13.179], [0.709, 1.144, 8.159], [5.103, 4.389, 12.334], [4.889, 4.062, 7.291], [9.409, 6.044, 11.305], [2.571, 5.163, 7.992], [4.986, 8.916, 5.763], [1.831, 7.969, 11.571], [1.543, 0.112, 9.117], [9.915, 0.769, 14.529], [0.806, 8.001, 5.271], [0.138, 6.085, 6.936], [6.625, 2.439, 6.141], [1.903, 3.085, 11.648], [7.908, 1.017, 10.584], [9.371, 6.634, 18.538], [1.809, 3.778, 17.024], [8.711, 5.618, 9.883], [3.392, 7.949, 11.213], [2.778, 10.134, 8.157], [0.416, 8.71, 11.194], [1.266, 2.675, 8.047], [3.678, 4.028, 8.358], [6.469, 0.862, 6.661], [4.086, 6.516, 11.633], [4.936, 10.486, 11.967], [2.916, 4.559, 14.671], [7.447, 4.266, 7.921], [7.717, 10.283, 6.605], [4.834, 8.659, 7.37], [3.55, 8.438, 5.077], [6.875, 0.274, 9.596], [1.484, 5.181, 6.766], [7.299, 7.582, 7.355], [9.826, 2.643, 11.375], [7.712, 9.479, 9.087], [7.396, 3.45, 10.441], [5.354, 0.035, 5.736], [4.075, 9.112, 12.125], [2.321, 7.546, 5.699], [4.973, 4.814, 19.747], [6.968, 2.235, 15.524], [3.634, 4.329, 23.872], [6.08, 7.823, 23.92], [5.674, 7.502, 14.997], [6.399, 6.071, 22.108], [7.516, 0.823, 22.388], [4.755, 7.211, 18.646], [3.678, 6.068, 21.911], [10.331, 1.499, 19.752], [0.873, 9.296, 19.339], [8.933, 9.571, 21.911], [7.517, 4.322, 22.394], [8.887, 7.824, 23.868], [3.633, 0.824, 23.863], [2.268, 7.82, 22.389], [6.074, 0.819, 23.913], [0.26, 5.152, 17.404], [4.833, 10.202, 19.043], [10.215, 3.815, 18.797], [10.4, 0.179, 18.225], [10.318, 9.234, 16.773], [8.881, 0.825, 23.864], [6.159, 4.622, 14.715], [1.48, 8.065, 16.218], [10.181, 6.071, 23.497], [1.557, 1.126, 17.636], [2.268, 4.322, 22.394], [4.933, 9.569, 23.491], [6.398, 2.573, 22.105], [1.153, 9.572, 22.11], [6.073, 3.902, 16.678], [4.182, 2.627, 15.841], [6.078, 4.318, 23.923], [2.53, 7.667, 20.338], [8.927, 2.576, 21.911], [4.93, 6.07, 23.499], [2.264, 0.823, 22.392], [3.678, 2.579, 21.913], [3.294, 5.95, 19.479], [7.519, 7.821, 22.393], [8.625, 2.638, 19.427], [1.149, 6.071, 22.102], [7.329, 0.936, 20.163], [10.41, 6.706, 16.085], [8.799, 9.41, 18.816], [1.667, 2.564, 19.211], [8.885, 4.329, 23.869], [3.681, 9.569, 21.907], [1.148, 2.572, 22.102], [6.747, 2.88, 18.285], [7.361, 7.891, 20.288], [6.818, 8.639, 17.478], [2.238, 4.299, 20.188], [8.932, 2.209, 15.565], [1.783, 6.315, 18.035], [10.18, 9.57, 23.498], [8.806, 7.992, 17.102], [0.83, 7.819, 23.919], [0.824, 0.823, 23.921], [4.93, 2.572, 23.498], [7.627, 4.187, 20.305], [0.828, 4.319, 23.919], [3.192, 7.272, 15.583], [3.637, 7.822, 23.862], [2.916, 9.512, 19.652], [10.179, 2.572, 23.496], [4.671, 8.063, 16.777], [9.442, 4.11, 15.78], [6.778, 9.599, 19.36], [6.404, 9.57, 22.1], [8.927, 6.073, 21.911], [4.393, 5.952, 14.055], [4.992, 9.928, 16.038], [7.711, 2.486, 12.884], [2.38, 0.845, 20.3], [9.031, 1.576, 17.43], [8.556, 5.861, 12.648], [3.7, 0.842, 17.092], [5.971, 0.179, 13.17], [5.262, 2.711, 19.986], [1.339, 9.306, 14.656], [10.47, 9.704, 12.395], [6.673, 9.385, 14.813], [8.142, 5.789, 14.737], [3.65, 2.4, 18.626], [7.161, 5.53, 17.098], [9.884, 7.99, 20.187], [2.874, 9.08, 17.524], [6.754, 5.968, 19.259], [5.711, 2.646, 13.628], [8.279, 7.964, 15.18]]}, "structure_after_r2SCAN": {"cell_angstrom": [10.5, 10.5, 29.0], "elements": "Si Si O O Si O O Si O Si Si Si O O O O Si Si O O O O Si O O O O O Si O Si O O O O O Si O Si O Si O O O O O O O O O Si O Si Si Si Si O Si O O O O O Si Si O O O O O O Si O O O O O O Hf O O O O O Hf O O Hf O Hf O O Hf O O O Hf Hf O Hf Hf O O Hf O O O O Hf Hf O Hf Hf Hf O O O O Hf O O O O O O O Hf O Hf Hf O O Hf O O O O Hf Hf Hf O Hf O O Gd O O O O O Dy O Gd O O Gd Gd O O Gd O Dy Gd O", "tags": "10011110111001011101001010100101101010011100011111101000111000010011101011221221211222222111112112122221121222212121111222111111212221212121112211111111111111111111", "positions_angstrom": [[3.201, 3.863, 15.924], [10.06, 7.42, 6.175], [2.42, 7.739, 7.314], [3.7, 8.079, 9.62], [0.664, 10.295, 13.672], [0.659, 3.504, 9.296], [6.205, 5.594, 9.98], [6.4, 3.985, 6.722], [5.549, 10.324, 10.403], [2.419, 1.526, 11.838], [8.339, 2.366, 11.395], [7.18, 6.887, 5.869], [9.618, 8.591, 7.227], [4.047, 1.316, 12.061], [2.889, 2.609, 8.238], [0.647, 9.352, 9.651], [0.608, 3.579, 10.908], [7.511, 4.737, 9.483], [6.654, 5.325, 5.779], [0.306, 5.088, 11.365], [2.307, 5.9, 5.518], [6.117, 7.909, 5.138], [4.953, 5.124, 10.896], [0.992, 3.598, 6.712], [4.035, 4.278, 9.89], [8.722, 7.001, 5.309], [9.828, 7.55, 11.027], [6.251, 1.048, 8.286], [8.091, 9.01, 7.592], [4.272, 4.758, 16.82], [3.432, 8.661, 8.164], [2.107, 0.732, 10.47], [1.744, 0.938, 13.169], [0.709, 1.144, 8.159], [5.207, 4.3, 12.223], [4.889, 4.062, 7.291], [9.446, 5.999, 11.2], [2.571, 5.163, 7.992], [4.986, 8.916, 5.763], [1.868, 7.868, 11.496], [1.529, 0.09, 9.098], [9.944, 0.576, 14.43], [0.806, 8.001, 5.271], [0.138, 6.085, 6.936], [6.625, 2.439, 6.141], [1.99, 3.064, 11.602], [7.864, 1.012, 10.619], [9.513, 6.469, 18.24], [1.848, 3.619, 16.824], [8.822, 5.616, 9.735], [3.432, 7.888, 11.176], [2.778, 10.134, 8.157], [0.474, 8.641, 11.115], [1.266, 2.675, 8.047], [3.678, 4.028, 8.358], [6.469, 0.862, 6.661], [4.169, 6.471, 11.563], [4.952, 10.42, 11.893], [2.907, 4.538, 14.512], [7.447, 4.266, 7.921], [7.717, 10.283, 6.605], [4.834, 8.659, 7.37], [3.55, 8.438, 5.077], [6.875, 0.263, 9.591], [1.484, 5.181, 6.766], [7.299, 7.582, 7.355], [9.946, 2.533, 11.342], [7.746, 9.49, 9.086], [7.571, 3.462, 10.474], [5.354, 0.035, 5.736], [4.099, 9.053, 12.092], [2.321, 7.546, 5.699], [5.081, 4.607, 19.407], [6.971, 2.133, 15.398], [3.758, 4.15, 23.516], [6.203, 7.645, 23.564], [5.857, 7.415, 14.823], [6.523, 5.893, 21.752], [7.64, 0.645, 22.032], [4.875, 7.088, 18.378], [3.802, 5.89, 21.556], [10.453, 1.338, 19.411], [1.019, 9.216, 19.0], [9.057, 9.392, 21.555], [7.641, 4.144, 22.038], [9.011, 7.645, 23.513], [3.757, 0.646, 23.507], [2.392, 7.642, 22.034], [6.198, 0.64, 23.557], [0.293, 5.006, 17.12], [4.967, 10.056, 18.742], [10.294, 3.665, 18.52], [10.48, 0.057, 17.871], [10.483, 9.011, 16.546], [9.005, 0.647, 23.508], [6.198, 4.516, 14.6], [1.603, 7.836, 16.028], [10.305, 5.892, 23.141], [1.613, 1.006, 17.277], [2.392, 4.144, 22.038], [5.056, 9.39, 23.135], [6.522, 2.395, 21.75], [1.277, 9.393, 21.754], [6.093, 3.788, 16.531], [4.221, 2.559, 15.557], [6.202, 4.14, 23.567], [2.584, 7.467, 19.974], [9.05, 2.398, 21.556], [5.054, 5.891, 23.143], [2.388, 0.645, 22.036], [3.801, 2.401, 21.557], [3.432, 5.755, 19.07], [7.643, 7.642, 22.037], [8.737, 2.477, 19.119], [1.273, 5.892, 21.746], [7.458, 0.765, 19.846], [10.473, 6.527, 15.785], [8.927, 9.26, 18.514], [1.738, 2.419, 18.869], [9.009, 4.15, 23.513], [3.805, 9.39, 21.551], [1.272, 2.393, 21.746], [6.865, 2.725, 18.024], [7.481, 7.736, 19.956], [6.94, 8.588, 17.162], [2.347, 4.152, 19.827], [8.929, 2.115, 15.254], [1.862, 6.211, 17.64], [10.304, 9.392, 23.143], [8.928, 7.851, 16.857], [0.953, 7.64, 23.563], [0.948, 0.645, 23.565], [5.054, 2.393, 23.142], [7.774, 4.026, 19.992], [0.952, 4.141, 23.564], [3.359, 7.207, 15.367], [3.761, 7.644, 23.506], [3.038, 9.338, 19.343], [10.303, 2.393, 23.14], [4.816, 8.017, 16.546], [9.507, 3.968, 15.564], [6.908, 9.449, 19.065], [6.528, 9.391, 21.744], [9.051, 5.895, 21.555], [4.491, 5.891, 13.92], [5.077, 9.847, 15.764], [7.921, 2.431, 12.951], [2.527, 0.69, 19.953], [9.101, 1.438, 17.115], [8.48, 5.749, 12.439], [3.725, 0.714, 16.759], [6.062, 0.156, 13.011], [5.335, 2.434, 19.668], [1.476, 9.168, 14.484], [10.575, 9.688, 12.268], [6.859, 9.354, 14.655], [8.2, 5.688, 14.571], [3.722, 2.256, 18.259], [7.212, 5.398, 16.91], [10.125, 7.839, 19.898], [2.994, 8.949, 17.261], [6.866, 5.796, 19.062], [5.734, 2.542, 13.533], [8.436, 7.87, 14.944]]}, "notes_on_the_results": {"known_limit": "Where our DFT code holds a lanthanide's 4f shell in the core, it uses pslibrary's PAW files with an added f projector. That projector was set by agreement with VASP, so a repeat in VASP isn't wholly independent. "}, "run_times": ["melt and quench of 2 cells with the learned potential PET-MAD, 64 runs (164 atoms): 1,963 to 4,196 s each on 4 vCPUs (AMD EPYC, Intel Xeon).", "r²SCAN relaxation in VASP, 128 runs (164 atoms): 984 to 3,728 s each on 16 vCPUs (AMD EPYC, Intel Xeon).", "HSE06 single point in VASP, 4 runs (164 atoms): 1,331 to 1,927 s each on 16 vCPUs (AMD EPYC, Intel Xeon)."]}